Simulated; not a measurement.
{"formula": "Hf4CuAu", "space_group": "P4/mmm", "property": "relaxed structure and formation energy", "method": {"name": "r²SCAN", "program": "our DFT code", "known_error": "On alloys and other crystals with few anions or none in our tests, it missed measured formation enthalpies by 0.05 eV per atom and volumes by 1.5% on average. Its competing phases and elements may have used any of our builds. Put on one zero, their energies agreed within 0.13 meV per atom in nine of ten, but about one magnetic run in fifty ended in another state."}, "notes": ["A learned potential took the relaxation's first steps, and DFT finished it. No distortion of lower symmetry was looked for, except any that an order of spins or orbitals brings, so the crystal may be unstable against one.", "The values with spin–orbit coupling rest on a further run, with no atom moved. All the others leave it out. In our tests on six compounds, our DFT code and VASP differed by 0.01 eV per atom on average in the coupling's effect on the formation energy.", "The hull is built from a list of measured and predicted phases of these elements, in the same method. Most of those were relaxed by a learned potential and then loosely by DFT, which in a few left the potential's cell as it was.", "In our tests the cohesive energies of 22 transition metals missed by 0.4 eV per atom on average, and a compound carries its elements' errors in proportion.", "The states at the Fermi level are averaged over about 0.1 eV.", "A label such as Hf1 counts that element's sites, in the structure's order.", "The formation energy is relative to hcp Hf, fcc Cu and fcc Au.", "Our list of phases has no other structure of this formula, so none was compared."], "values": {"formation_energy_eV_per_atom": -0.305, "energy_above_hull_meV_per_atom": 2, "cohesive_energy_eV_per_atom": 5.77, "band_gap_eV": 0.0, "states_at_fermi_level_per_eV_per_atom": 0.48, "unenhanced_sommerfeld_coefficient_mJ_per_K2_per_mol_of_atoms": 1.13, "density_g_per_cm3": 13.88, "volume_Å3_per_atom": 19.43, "magnetic_order": "none", "formation_energy_with_spin_orbit_eV_per_atom": -0.316, "band_gap_with_spin_orbit_eV": 0.0, "states_at_fermi_level_with_spin_orbit_per_eV_per_atom": 0.39, "dimensions_of_bonding": 3, "is_polar": false, "nearest_neighbours_Å": {"Hf–Cu": 2.84, "Hf–Au": 2.96}, "neighbours": {"Hf1": "4 Au at 2.96 Å and 8 Hf (4 at 3.07 and 4 at 3.19 Å) [cuboctahedron]", "Hf2": "4 Cu at 2.84 Å and 9 Hf (4 at 3.07, 4 at 3.19 and 1 at 3.44 Å)", "Cu": "8 Hf at 2.84 Å and 4 Cu at 3.19 Å [distorted cuboctahedron]", "Au": "8 Hf at 2.96 Å and 4 Au at 3.19 Å [cuboctahedron]"}, "lowest_mixture_of_other_formulas": [{"formula": "Hf2Au", "space_group": "I4/mmm", "share_of_atoms": 0.5, "formation_energy_eV_per_atom": -0.461, "structure_is_from": "the Materials Project"}, {"formula": "Hf2Cu", "space_group": "I4/mmm", "share_of_atoms": 0.5, "formation_energy_eV_per_atom": -0.153, "structure_is_from": "the Materials Project"}], "energy_above_that_mixture_meV_per_atom": 2}, "structure": {"cell": {"a": 3.194, "c": 11.427}, "sites": [["Hf", "2g", 0, 0, 0.3322], ["Hf", "2h", 0.5, 0.5, 0.1505], ["Cu", "1a", 0, 0, 0], ["Au", "1d", 0.5, 0.5, 0.5]], "relaxed_in": "r²SCAN", "before_relaxation": {"source": "a calculated one from the Alexandria database", "space_group": "P4/mmm", "cell": {"a": 3.212, "c": 11.476}, "sites": [["Hf", "2g", 0, 0, 0.3313], ["Hf", "2h", 0.5, 0.5, 0.1513], ["Cu", "1a", 0, 0, 0], ["Au", "1d", 0.5, 0.5, 0.5]]}}, "notes_on_the_results": {"notes": ["No lower state came from starting with parallel spins."]}, "run_times": {"relaxation_and_ground_state": ["The learned potential PET-MAD, first guess at the structure, which DFT may not use (6 atoms): 13 s on 4 vCPUs (AMD EPYC).", "Our DFT code, r²SCAN single point, 5 runs (6 atoms): from 8 s (72 k-points, spin-polarised) to 15 s (726 k-points) on 4 vCPUs (AMD EPYC), summing to 56 s.", "Our DFT code, r²SCAN relaxation (6 atoms, 324 k-points, 5 steps): 17 s on 4 vCPUs (AMD EPYC).", "Our DFT code, r²SCAN single point with band energies (6 atoms, 392 k-points, bands at 198 k-points): 21 s on 4 vCPUs (AMD EPYC).", "Our DFT code, r²SCAN single point with density of states (6 atoms, 243 k-points, 1,944-point k-mesh for the density of states): 13 s on 4 vCPUs (AMD EPYC).", "Our DFT code, r²SCAN+SOC single point with density of states (6 atoms, 243 k-points, 1,944-point k-mesh for the density of states): 23 s on 16 vCPUs (AMD EPYC).", "Together these used 14 vCPU-minutes."]}}